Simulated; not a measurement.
{"formula": "BaAl3Ge2", "space_group": "C2/m", "property": "plasma frequency and Fermi velocity", "method": {"name": "r²SCAN", "program": "The DFT code and BoltzTraP2 26.3.1", "known_error": "In our tests on 28 metals, its plasma frequencies missed the measured ones by 13% in the median and were mostly too high, most of all in the magnets Fe and FeSn, at 1.7 and 2.6 times the measured."}, "notes": ["BoltzTraP2 interpolated the bands from 4446 irreducible k-points. The sums over the Fermi surface are at 300 K, without spin–orbit coupling. The plasma frequency is Drude's, unscreened. All electrons are taken to have one mean free path λ, which isn't calculated. Correlations that make electrons heavier are left out."], "structure": {"cell": {"a": 16.103, "b": 4.265, "c": 9.611, "beta": 121.38}, "sites": [["Ba", "4i", 0.1431, 0, 0.0509], ["Al", "4i", 0.0882, 0, 0.3994], ["Al", "4i", 0.2822, 0, 0.5955], ["Al", "4i", 0.4314, 0, 0.3485], ["Ge", "4i", 0.1697, 0, 0.7147], ["Ge", "4i", 0.4645, 0, 0.788]], "relaxed_in": "r²SCAN", "starting_structure": "a calculated one from the Alexandria database"}, "values": {"plasma_frequency_eV": 2.06, "rms_fermi_velocity_1e5_m_per_s": 4.74, "resistivity_times_mean_free_path_1e-16_ohm_m2": 61.1, "lowest_plasma_frequency_eV": 1.25, "highest_plasma_frequency_eV": 2.9, "resistivity_times_mean_free_path_along_best_axis_1e-16_ohm_m2": 35.1, "resistivity_times_mean_free_path_along_worst_axis_1e-16_ohm_m2": 126}, "ground_state": {"method": "r²SCAN", "program": "dft", "energy_above_hull_meV_per_atom": 101, "magnetic_order": "none"}, "notes_on_the_results": {"notes": ["The plasma frequency is 2.90 eV along b, 1.65 at 11° from a and 1.25 at 11° from the normal to the ab plane, with a root mean square of 2.06. On their own k-mesh, these sums have 0.17 states per eV and atom at the Fermi level.", "The resistivity times λ is 35.1 × 10⁻¹⁶ Ω m² along b, 78.7 at 12° from a and 126 at 12° from the normal to the ab plane, with a harmonic mean of 61.1."]}, "run_times": {"this_property": ["r²SCAN single point with band energies, 11 runs (12 atoms, 160 k-points): from 11 s (bands at 320 k-points) to 44 s (bands at 1,482 k-points) on 16 vCPUs (AMD EPYC), summing to 4.3 min.", "BoltzTraP2, band interpolation and Boltzmann transport, 4 runs (12 atoms, 5 bands): from 2 s (85 irreducible k-points) to 10 s (1,574 irreducible k-points) on 4 vCPUs (AMD EPYC), summing to 19 s.", "BoltzTraP2, band interpolation and Boltzmann transport (12 atoms, 5 bands, 4,446 irreducible k-points): 63 s on 32 vCPUs (AMD EPYC).", "Together these used 1.7 vCPU-hours."]}}